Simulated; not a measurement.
{"formula": "YVO4", "space_group": "I4_1/amd", "property": "dielectric response", "method": {"name": "r²SCAN perturbation theory, at 0 K", "program": "dft", "known_error": "In our tests against measurements, in r²SCAN, electronic permittivities under 5, in transition metals' compounds, were typically 10% off (4 crystals), and static ones under 20 were 4% off (85, mostly measured at room temperature)."}, "notes": ["The indices and the reflectance, at normal incidence, hold well below the gap and above the vibrations, and the polarisability is by Clausius and Mossotti's relation. A single permittivity is a mean over directions, and the single index and the reflectance follow from the mean electronic permittivity. The principal indices are listed lowest first, and the birefringence is their spread.", "Tensors have x along a and y in the plane of a and b, and a Born tensor is that of the atom at its site's listed position, with a row for each direction of the field.", "The listed frequencies are harmonic, at Γ and transverse, with each degenerate set given once. Stability away from Γ wasn't calculated.", "The remaining notes are on the crystal's structure and ground state.", "In our tests on thirteen oxides of pentavalent V, the gap in r²SCAN was from 13% narrower than the measured one to 30% wider, and more often wider."], "caution": "The crystal's structure or ground state is in some doubt; see the notes after the results.", "structure": {"origin_choice": 2, "cell": {"a": 7.129, "c": 6.284}, "sites": [["Y", "4a", 0, 0.75, 0.125], ["V", "4b", 0, 0.25, 0.375], ["O", "16h", 0, 0.066, 0.2014]], "relaxed_in": "r²SCAN", "starting_structure": "a measured one from the Crystallography Open Database"}, "values": {"static_permittivity": 11.2, "electronic_permittivity": 3.96, "ionic_permittivity": 7.2, "refractive_index": 1.99, "principal_refractive_indices": [1.925, 1.925, 2.114], "birefringence": 0.189, "reflectance_below_the_gap": 0.11, "electronic_polarisability_Å3_per_formula_unit": 9.47, "static_permittivity_tensor": [[9.3, 0, 0], [0, 9.3, 0], [0, 0, 14.9]], "electronic_permittivity_tensor": [[3.71, 0, 0], [0, 3.71, 0], [0, 0, 4.47]], "born_charges_e": [{"site": "Y", "mean": 4.37, "tensor": [[4.14, 0, 0], [0, 4.14, 0], [0, 0, 4.83]]}, {"site": "V", "mean": 3.82, "tensor": [[3.38, 0, 0], [0, 3.38, 0], [0, 0, 4.7]]}, {"site": "O", "mean": -2.05, "tensor": [[-0.81, 0, 0], [0, -2.95, -1.18], [0, -1.16, -2.38]]}], "infrared_active_frequencies_cm-1": [197, 232, 262, 312, 453, 793, 822], "permittivity_that_each_adds": [1.9, 2.95, 0.9, 0.0, 0.02, 0.94, 0.5], "other_optical_frequencies_cm-1": [92, 138, 159, 164, 180, 257, 265, 266, 349, 382, 390, 455, 489, 830, 849, 898, 914], "highest_polar_longitudinal_frequency_cm-1": 968}, "measured": ["The measured highest Raman-active phonon that isn't an LO mode is 891 cm⁻¹, by Raman spectroscopy (quoted by Errandonea and Garg, arXiv:1805.12418, 2018).", "The measured static permittivity is 9.32, in the basal plane, for an electric field perpendicular to the optical axis, between 13 and 80 K, by microwave dielectric resonance, on a single crystal (Jacob et al., arXiv:1209.5255, 2012).", "The measured refractive index is 2.165, for light of 1,064 nm polarised along c, by the minimum deviation method, on a single crystal (Kuwano and Saito, The Review of Laser Engineering, 1990).", "The measured refractive index is 1.957, for light of 1,064 nm polarised in the basal plane, by the minimum deviation method, on a single crystal (Kuwano and Saito, The Review of Laser Engineering, 1990).", "A measured frequency includes anharmonicity, which a harmonic one leaves out, and a mode that the measurement doesn't see can lie higher.", "A static permittivity can change greatly with temperature where a phonon is soft.", "An index that is measured with visible or near-infrared light lies above its long-wavelength limit, and the more so the nearer the light is to the gap.", "Measured: highest zone-centre phonon 891 cm⁻¹ (powder, FT-Raman).", "Measured: refractive index 1.98 (zircon type, at 589 nm, synthetic).", "Measured: size of the birefringence 0.2225 (single crystal, at 633 nm, 298 K).", "Measured: size of the birefringence 0.2268 (single crystal, at 589 nm, positive uniaxial).", "Measured: size of the birefringence 0.23 (tetragonal, single crystal, at 589 nm).", "Measured: static permittivity 11.03 (polycrystal, microwave TE01δ resonator).", "Measured: static permittivity 9.9 (polycrystal, microwave dielectric measurement)."], "ground_state": {"method": "r²SCAN", "program": "dft", "energy_above_hull_meV_per_atom": 0, "magnetic_order": "none"}, "notes_on_the_results": {"notes": ["Of the 7.20 that the ions add to the mean permittivity, 2.95 comes from the vibration at 232 cm⁻¹ (kinetic energy 52% Y and 42% O), 1.90 from that at 197 cm⁻¹ (39% O, 38% Y and 23% V) and 0.94 from that at 793 cm⁻¹ (68% O and 32% V). The polar vibrations' mean frequency, weighted by what each adds and taken over inverse squares, is 246 cm⁻¹.", "The lowest optical vibration's kinetic energy is 100% O, and the highest one's 100% O.", "The structure's symmetry forbids piezoelectricity.", "The remaining notes are on the crystal's structure and ground state.", "Only estimates put some other structures of this formula higher, so one may still be lower. They rest on stored DFT results in the DFT code's r²SCAN and the DFT code's r²SCAN+rVV10, shifted by a fit to the scale of the DFT code's r²SCAN. Only the shift depends on structures that a learned potential relaxed."]}, "run_times": {"this_property": ["r²SCAN DFPT Γ-point phonons, permittivity and Born charges with their ground state (12 atoms, 4×4×4 k-mesh): 66 s on 16 vCPUs (AMD EPYC)."]}}